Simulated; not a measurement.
{"material": "amorphous La₀.₈Y₀.₂O₁.₀₉N₀.₂₇ on monolayer MoSe₂", "family": "amorphous insulators on monolayer channels", "design": {"channel": "MoSe2", "host": "La", "guest": "Y", "share": 0.2, "nitrogen": 0.2}, "what": "band alignment of amorphous La₀.₈Y₀.₂O₁.₀₉N₀.₂₇ and monolayer MoSe₂, as the mean of 16 stacks", "method": "A stack is periodic, with one perfect trigonal prismatic sheet of 12 formula units between the two faces of a film of the insulator. The film was melted and quenched alone by the learned potential PET-MAD, with every mass set to 25 u, and four hydrogens on each face, which extra anions balance (two H₂O in an oxide). Restraints kept it within 21 Å, the anions apart, and each hydrogen on an anion near its face. That potential, with D3's dispersion, laid the sheet on the film and set the stack's height. Then r²SCAN+rVV10 relaxed its atoms for up to about eight steps at Γ, and r²SCAN at one other k-point lined up the sheet and the film's middle by the potentials at their atoms. The insulator's edges are medians over 6 cells of the glass alone, which PET-MAD quenched and r²SCAN relaxed. They are from PBE0 with 1/ε∞ of exact exchange, in one snapshot of PET-MAD's zero-point and 300 K vibrations. The sheet is cut from the 2H crystal, as r²SCAN+rVV10 relaxes that. Its edges are the free sheet's in HSE06, each moved as spin–orbit coupling moves r²SCAN's. The code is our DFT code, but for the crystal, the spin–orbit shifts and the glass's ε∞, which are VASP's. The optical permittivity is from r²SCAN in VASP.", "check_against_measurements": {"summary": "This method failed its check, against 20 barriers for holes by photoemission on MoS₂ and WS₂ of one or more layers. A change of insulator was 1.31 eV off (root mean square), where 0.5 was allowed and predicting no change gives 1.28. The values were 1.0 eV off, and the worst, one each of TiO₂ and ZnO, 2.5 eV. Three changes of channel on silica were 0.95 eV off, against 0.57. Six conduction edges by internal photoemission were from 0.4 eV too low to 1.4 eV too high. These figures are from before hydrogen was tethered to the anions in the melt. The channel's gap, which the barrier for electrons subtracts, is unchecked, as are the density, the permittivity and the bonds.", "properties": {}}, "caveats": ["The barriers rest on the dipoles of the film's faces, which the potential and the assumed amount of hydrogen set, and the standard errors leave that out. The potential feels no long-range field, and nothing keeps a film unpolarised. So a stack's barriers are for the film's middle, between faces whose own can differ by 2 eV. An insulator that is grown on a sheet may meet it quite differently, and its screening of the sheet's gap isn't included.", "A stack has a gap if r²SCAN gives it over 0.3 eV at its one k-point. The others are averaged in, and the mean is unsound if they are the majority.", "By our own rule, a cell is partly crystallised if its cations' strongest Bragg peak is over half a perfect crystal's. Glassy ones have 0.15 to 0.4 of it, and some lie between.", "The hybrid's gaps of these glasses can miss those of real films by about 2 eV either way. Silica's is 9.9 eV against a measured 8.9 (Afanas'ev and Stesmans, 2000).", "The quick quench leaves defects in some films, such as molecules of water, or silicon with under four anions."], "percent_of_stacks_with_a_gap": 6.25, "channel_gap_ev": 1.799, "values": {"electron_barrier_ev": null, "hole_barrier_ev": null, "insulator_gap_ev": 3.286, "density_g_cm3": 5.688, "optical_permittivity": 4.686}, "standard_errors_of_sampling": {"electron_barrier_ev": 0.192, "hole_barrier_ev": 0.095, "insulator_gap_ev": 0.191, "density_g_cm3": 0.071, "optical_permittivity": 0.077}, "standard_deviation_between_stacks_ev": 0.317, "with_the_glass_edges_from": {"r2scan": {"electron_barrier_ev": null, "hole_barrier_ev": null}, "hse06": {"electron_barrier_ev": null, "hole_barrier_ev": null}, "dielectric_dependent_pbe0_at_rest": {"electron_barrier_ev": null, "hole_barrier_ev": null}}, "partly_crystallised_but_counted_with_the_rest": {"stacks": "5 of 16", "cells_of_the_glass": "1 of 6"}, "estimate_for_four_sheets": {"how": "No such stack was calculated. Four free sheets' edges are placed by the potentials at their outermost sheet's atoms, in the monolayer's line-up. They are from a 6×6 k-mesh, which can widen the gap by about 0.1 eV.", "electron_barrier_ev": null, "hole_barrier_ev": null, "channel_gap_ev": 1.539}, "definitions": "The barrier for holes is the channel's valence edge less the insulator's, and that for electrons is the insulator's conduction edge less the channel's. By our own rule, the glass's valence edge passes over one filled level for every 20 anions, which in oxides usually puts it 0.2 to 0.7 eV under the highest, and with nitrogen can put it further. Its conduction edge passes over up to as many empty levels that are spread over fewer than ten atoms.", "notes_on_the_results": {"why_null": "Most of this design's stacks have no gap, so charge can cross their interfaces and pin the line-up. The mean barriers are left null, as are those of each stack with no gap."}, "run_times": ["r²SCAN and HSE06 on the channel in our DFT code, 2 runs (3 to 12 atoms): 10 to 58 s each on 16 vCPUs (AMD EPYC).", "melt, quench and vibrations of the glass with PET-MAD, 6 runs (92 atoms): 670 to 2,050 s each on 4 vCPUs (AMD EPYC, Intel Xeon).", "r²SCAN relaxation of the glass in our DFT code, 6 runs (92 atoms): 387 to 1,083 s each on 16 vCPUs (AMD EPYC, Intel Xeon).", "levels of the glass in our DFT code, once with HSE06 and twice with dielectric-dependent PBE0, 6 runs (92 atoms): 293 to 588 s each on 16 vCPUs (AMD EPYC, Intel Xeon).", "melt and quench of the film with PET-MAD, 16 runs (118 atoms): 1,355 to 2,340 s each on 4 vCPUs (AMD EPYC).", "relaxation of the sheet on the film with PET-MAD and D3, 16 runs (154 atoms): 227 to 676 s each on 4 vCPUs (AMD EPYC, Intel Xeon).", "r²SCAN+rVV10 relaxation of the stack in our DFT code, 16 runs (154 atoms): 108 to 465 s each on 16 vCPUs (AMD EPYC, Intel Xeon)."]}